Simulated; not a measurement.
{"formula": "Mg3Al2Si3O12", "space_group": "Ia-3d", "property": "point defect", "of": {"defect": "O vacancy"}, "method": {"name": "DD-RSH-CAM supercell at one k-point, with the atoms held where r²SCAN left them after a search in PBEsol, and corrected for its size", "program": "VASP 6.6.1, with our DFT code for the band gap and the permittivities, and pydefect 0.10.1 for the correction", "known_error": "Seven anion vacancies' levels were 0.2 eV from measured ones on average."}, "notes": ["Charges from +2 to 0 were calculated, in a supercell of 80 atoms whose images lie 9.9 Å apart. There, at one mean-value k-point, away from Γ, VASP relaxed seven defect structures with PBEsol, and then, with r²SCAN, the best at each charge that the defect held. A relaxation stops, often at its first step in the second functional, once it is predicted to gain under 4 meV more in the first or 8 meV in the second, and that gain is counted. One that runs out of steps may have up to 50 meV left. The size correction (after Kumagai and Oba) uses a static permittivity of 13.1.", "In our tests on nine oxides of Zn, Cd or main-group metals, DD-RSH-CAM's gap was always wider than the measured one, by 0.7 eV on average. So this gap may be too wide, and levels may lie nearer one edge or both than is given.", "The remaining notes are on the crystal's structure and ground state.", "The gap in r²SCAN is typically 20 to 30% too narrow, by our tests."], "caution": "Some of these results are doubtful; see the notes after them.", "values": {"host_band_gap_eV": 9.24, "stable_charges": [2, 0], "further_charges_may_be_stable": true, "transition_levels": [{"charges": "+2/0", "above_valence_band_eV": 5.59, "below_conduction_band_eV": 3.66}]}, "structure": {"cell": {"a": 11.449}, "sites": [["Mg", "24c", 0.125, 0, 0.25], ["Al", "16a", 0, 0, 0], ["Si", "24d", 0.375, 0, 0.25], ["O", "96h", 0.033, 0.5506, 0.3467]], "relaxed_in": "r²SCAN", "starting_structure": "a measured one from the Crystallography Open Database"}, "ground_state": {"method": "r²SCAN", "program": "our DFT code", "energy_above_hull_meV_per_atom": 17, "magnetic_order": "none"}, "notes_on_the_results": {"notes": ["VASP then ran DD-RSH-CAM on three of the defect's structures and on the perfect cell, with the atoms held. Those are the states that were stable in r²SCAN or might become so, and the hybrid hasn't tested any other charge. The valence-band top is the perfect cell's highest level, moved by r²SCAN's step from its k-point to the true top, and the gap of 9.2 eV is DD-RSH-CAM's by our DFT code. DD-RSH-CAM's share of exact exchange falls from 100% at short range to 34% at long range, which is the inverse of the crystal's electronic permittivity, and is half way between at 0.3 Å.", "As the Fermi level rises through the gap, the defect's charge goes from +2 to 0. (+2/0) lies 5.59 eV above the valence-band top and 3.66 eV below the conduction-band bottom. It takes more than one electron at once (negative U), and there the charge +1 lies 0.39 eV higher. No negative state was found to be stable in the gap.", "Counting from the valence-band top, the study from r²SCAN's energies, in HSE06's gap of 7.1 eV, has (+2/0) at 3.88 eV. That puts (+2/0) 3.17 eV below HSE06's conduction-band bottom.", "At a charge of +2, its nearest Si (at first 1.63 Å away) moves about 0.75 Å outwards, and its nearest Al (at first 1.89 Å away) moves about 0.2 Å outwards. At a charge of 0, its nearest Si (at first 1.63 Å away) moves about 0.2 Å inwards, and its nearest Al (at first 1.89 Å away) moves about 0.05 Å inwards.", "At a charge of 0, DD-RSH-CAM leaves a force of 1.0 eV/Å, net of any in the perfect cell, on an atom, so that state might gain up to some tenths of an eV by relaxing.", "No run was made at a negative charge, since the search stops where PBEsol shows no level of the defect's own for more electrons, so such a state isn't ruled out."]}, "run_times": {"this_property": ["Our DFT code, r²SCAN DFPT permittivity and Born charges with their ground state (80 atoms, 3×3×3 k-mesh, further k-points of its own for the field's response): 39 s on 16 vCPUs (AMD EPYC).", "Our DFT code, RPA@r²SCAN dielectric matrix at one q-point with its ground state (80 atoms, 1 k-point, 3,130 empty bands, 100 eV screening cutoff): 2.0 min on 16 vCPUs (AMD EPYC).", "Our DFT code, DD-RSH-CAM single point (80 atoms, 2×2×2 k-mesh): 1.8 min on 16 vCPUs (AMD EPYC).", "Our DFT code, r²SCAN single point (80 atoms, 3×3×3 k-mesh): 8 s on 16 vCPUs (AMD EPYC).", "Our DFT code, HSE06 single point (80 atoms, 2×2×2 k-mesh): 2.9 min on 16 vCPUs (AMD EPYC).", "Our DFT code, r²SCAN single point with band energies (80 atoms, 3×3×3 k-mesh, bands at 4 k-points): 12 s on 16 vCPUs (AMD EPYC).", "Our DFT code, r²SCAN DFPT Γ-point phonons, permittivity and Born charges with their ground state (80 atoms, 3×3×3 k-mesh, further k-points of its own for the field's response): 2.5 min on 16 vCPUs (AMD EPYC).", "pydefect, finite-size charge corrections, 8 runs: 2 to 3 s each on 4 vCPUs (AMD EPYC), summing to 22 s.", "Its runs, timed or not, include those on the perfect crystal, and the semilocal search for the defect's structures."]}}